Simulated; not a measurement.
{"formula": "Y3Ru2Al9", "space_group": "Immm", "property": "relaxed structure and formation energy", "method": {"name": "r²SCAN", "program": "dft", "known_error": "On alloys and other crystals with few anions or none in our tests, it missed measured formation enthalpies by 0.05 eV per atom and volumes by 1.5% on average. Its competing phases and elements may have used any of our builds. Put on one zero, their energies agreed within 0.13 meV per atom in nine of ten, but about one magnetic run in fifty ended in another state."}, "notes": ["A learned potential took the relaxation's first steps, and DFT finished it. No distortion of lower symmetry was looked for, except any that an order of spins or orbitals brings, so the crystal may be unstable against one.", "The hull is built from a list of measured and predicted phases of these elements, in the same method. Most of those were relaxed by a learned potential and then loosely by DFT, which in a few left the potential's cell as it was.", "In our tests the cohesive energies of 22 transition metals missed by 0.4 eV per atom on average, and a compound carries its elements' errors in proportion.", "The states at the Fermi level are averaged over about 0.1 eV.", "A label such as Y1 counts that element's sites, in the structure's order.", "The formation energy is relative to hcp Y (ferromagnetic in r²SCAN, unlike the real metal; the moments lower that metal by about 40 meV per Y atom), hcp Ru and fcc Al.", "Our list of phases has no other structure of this formula, so none was compared."], "structure": {"cell": {"a": 4.309, "b": 9.543, "c": 12.427}, "sites": [["Y", "2a", 0, 0, 0], ["Y", "4i", 0, 0, 0.2978], ["Ru", "4h", 0, 0.1733, 0.5], ["Al", "2d", 0.5, 0, 0.5], ["Al", "8l", 0, 0.2837, 0.1254], ["Al", "8l", 0, 0.3599, 0.3504]], "relaxed_in": "r²SCAN", "before_relaxation": {"source": "a calculated one from the Alexandria database", "space_group": "Immm", "cell": {"a": 4.333, "b": 9.57, "c": 12.447}, "sites": [["Y", "2a", 0, 0, 0], ["Y", "4i", 0, 0, 0.297], ["Ru", "4h", 0, 0.1723, 0.5], ["Al", "2d", 0.5, 0, 0.5], ["Al", "8l", 0, 0.2837, 0.1266], ["Al", "8l", 0, 0.3605, 0.3509]]}}, "values": {"formation_energy_eV_per_atom": -0.613, "energy_above_hull_meV_per_atom": 62, "cohesive_energy_eV_per_atom": 4.7, "band_gap_eV": 0.0, "states_at_fermi_level_per_eV_per_atom": 0.45, "unenhanced_sommerfeld_coefficient_mJ_per_K2_per_mol_of_atoms": 1.06, "density_g_per_cm3": 4.63, "volume_Å3_per_atom": 18.25, "magnetic_order": "none", "dimensions_of_bonding": 3, "is_polar": false, "nearest_neighbours_Å": {"Al–Al": 2.57, "Ru–Al": 2.57, "Y–Ru": 3.01, "Y–Al": 3.12}, "neighbours": {"Y1": "12 Al (4 at 3.12 and 8 at 3.14 Å) and 2 Y at 3.70 Å", "Y2": "2 Ru at 3.01 Å, 14 Al at 3.13 to 3.50 Å and 1 Y at 3.70 Å", "Ru": "8 Al (2 at 2.57, 4 at 2.69 and 2 at 2.72 Å) and 2 Y at 3.01 Å", "Al1": "4 Al at 2.59 Å, 4 Ru at 2.72 Å and 4 Y at 3.31 Å", "Al2": "5 Al at 2.57 to 3.12 Å, 2 Ru at 2.69 Å and 4 Y (1 at 3.12, 2 at 3.13 and 1 at 3.45 Å)", "Al3": "4 Al (2 at 2.57, 1 at 2.67 and 1 at 2.89 Å), 1 Ru at 2.57 Å and 5 Y (2 at 3.13, 2 at 3.14 and 1 at 3.50 Å)"}, "shortest_distances_of_other_pairs_Å": {"Ru–Ru": 3.31}, "lowest_mixture_of_other_formulas": [{"formula": "Y3Ru4Al12", "space_group": "P6_3/mmc", "share_of_atoms": 0.679, "formation_energy_eV_per_atom": -0.72, "structure_is_by_analogy": true}, {"formula": "YAl2", "space_group": "Fd-3m", "share_of_atoms": 0.321, "formation_energy_eV_per_atom": -0.581, "structure_is_from": "the Materials Project"}], "energy_above_that_mixture_meV_per_atom": 62}, "notes_on_the_results": {"notes": ["No lower state came from starting with parallel or opposed spins."]}, "run_times": {"relaxation_and_ground_state": ["The learned potential PET-MAD, first guess at the structure, which DFT may not use (14 atoms): 16 s on 4 vCPUs (AMD EPYC).", "r²SCAN single point, 5 runs (14 atoms): from 8 s (135 k-points, light settings) to 13 s (144 k-points, light settings) on 4 vCPUs, summing to 56 s.", "r²SCAN single point, 9 runs: from 5 s (14 atoms, 135 k-points, spin-polarised, light settings) to 25 s (28 atoms, 96 k-points, spin-polarised, light settings) on 16 vCPUs (AMD EPYC), summing to 1.9 min.", "r²SCAN relaxation (14 atoms, 160 k-points, 5 steps): 9 s on 16 vCPUs (AMD EPYC).", "r²SCAN single point with band energies (14 atoms, 160 k-points, bands at 166 k-points): 10 s on 16 vCPUs (AMD EPYC).", "Together these used 39 vCPU-minutes."]}}